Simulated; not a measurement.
{"material": "amorphous SiO₂/largely crystalline HfO₂ with an oxide layer of 50% Ge and 50% Pm", "family": "dipole layers between amorphous silica and largely crystalline hafnia", "design": {"dopant": "Pm", "codopant": "Ge", "share": 50}, "added_cations_1e14_per_cm2": {"Ge": 3.63, "Pm": 3.63}, "method": "Learned potentials made this structure. NEP89 quenched the two films, and PET-MAD relaxed them, and then, with every mass set to 25 u, melted the middle of the stack at 5000 K, held it at 3200 K for 4.5 ps, cooled it to 1400 K in 9 ps and then to 100 K, and relaxed it. r²SCAN in our DFT code at 500 eV (PAW, Γ point, dipole correction) then relaxed it for up to 12 steps, towards 0.12 eV/Å. Atoms tagged 0 stayed where the potentials put them, and those tagged 2 moved as one body. The undoped stacks' and crystalline oxides' values were calculated beforehand in our DFT code, with the same PAW files. A threshold shift is the vacuum step of a blank, which is the same stack with a layer of HfO₂, less this stack's. The learned potential is poor for open 4f shells, so it melted La in place of Pm, and only the DFT relaxation tells the two apart. There Pm is trivalent, with its 4f electrons held in the core, so their levels are left out of the gap.", "check_against_measurements": "This method missed its check: for six elements, differences between mean shifts were 0.32 V off, where 0.25 was allowed and predicting no change gives 0.44. That supports a large change's direction, and not its size. The other quantities are unchecked. No measured shift was compared for Ge. No measured shift was compared for Pm.", "limits": "There is no silicon channel, gate metal or fixed charge, and the layer was put at the interface by hand. The potentials have no explicit long-range electrostatics. PET-MAD's energies favour large dipoles more than r²SCAN's do, so it probably exaggerates differences between layers. The slab's free faces can set its gap. The melt's height is fixed by an assumed volume for each oxide, which the added thickness mostly repeats.", "note": "This is one small glass. Its step scatters from glass to glass by 0.6 to 1.2 V, depending on the layer, so only the mean of many is a prediction. A state's shares are as our DFT code divides it among the atoms, and another division would give other shares.", "caution": "Some of these results are doubtful; see the notes after them.", "zero_of_the_shifts": "The blank only adds HfO₂ to HfO₂, which should shift nothing, yet its vacuum step lies 0.26 ± 0.05 V from that of the stack with no layer, for an unknown cause. So the zero of these shifts is unsure by about that much, and those from the blank were mostly more negative than the measured ones. This layer's mean shift is negative from the blank and positive from the stack with no layer, so the calculation doesn't show which way it moves a threshold.", "threshold_shift_of_all_cells_V": {"mean": -0.233, "standard_error": 0.072, "cells": 126, "mean_from_the_stack_with_no_layer": 0.036}, "r2SCAN": {"vacuum_step_hafnia_less_silica_eV": -0.608, "slab_gap_eV": 4.118, "highest_filled_state_shares": {"O": 0.96, "Si": 0.0, "Hf": 0.04, "Pm": 0.0, "Ge": 0.0}, "lowest_empty_state_shares": {"O": 0.61, "Si": 0.06, "Hf": 0.04, "Pm": 0.08, "Ge": 0.21}, "threshold_shift_V": -1.247, "largest_force_left_eV_per_angstrom": 0.21, "dopants": {"Ge": {"effective_coordination_number": 3.93, "oxygen_bond_angstrom": 1.758, "share_of_its_oxygens_on_Si": 0.36, "share_of_its_oxygens_on_Hf": 0.29}, "Pm": {"effective_coordination_number": 4.55, "oxygen_bond_angstrom": 2.289, "share_of_its_oxygens_on_Si": 0.35, "share_of_its_oxygens_on_Hf": 0.5}}, "Si_O_Si_bridges": 40, "oxygens_on_one_Si": 15, "O_O_bonds": 0}, "structure_from_the_learned_potentials": {"cell_angstrom": [10.5, 10.5, 29.0], "elements": "O O O O O O O O O O Si O O Si O Si O Si Si Si O O Si O Si Si O O O O O O O O O Si Si Si Si O O O O Si Si Si Si O O O O O O Si O Si Si Si O Si Si O O O Si O O O O O O O Hf O O Hf O O O Hf Hf O Hf O Hf Hf Hf Hf O Hf O O Hf O O O Hf Hf Hf O O O O O O O O O O O O Hf Hf O Hf Hf O O O Hf O O Hf O O O O O Hf O O O O O O Hf O O Hf O O O O Hf Pm Ge O O Ge O O O Pm O O O O Ge O O Pm Ge O O O Pm", "tags": "0000001010011001100101110011100000010111111100110101001010111010101111111112112222111122112121221122222111122212112212111111212121221221221122221111111111111111111111", "positions_angstrom": [[5.554, 1.892, 6.07], [6.562, 4.452, 5.561], [10.26, 9.547, 7.507], [0.335, 1.472, 8.626], [4.855, 10.169, 7.434], [3.696, 0.195, 5.093], [4.736, 4.304, 12.107], [0.95, 10.071, 5.18], [0.685, 4.608, 10.161], [6.982, 8.707, 7.535], [5.445, 3.518, 6.364], [4.107, 2.663, 14.115], [4.636, 1.024, 11.312], [2.313, 3.588, 5.997], [0.058, 5.784, 7.772], [3.921, 7.409, 9.867], [4.299, 8.832, 16.673], [0.138, 5.9, 6.158], [1.889, 1.726, 8.229], [3.477, 1.919, 15.503], [4.656, 7.613, 8.339], [2.539, 8.221, 9.796], [5.345, 8.966, 15.451], [8.146, 3.636, 9.131], [2.177, 0.62, 5.553], [10.296, 10.442, 8.835], [6.636, 4.625, 14.885], [8.615, 9.813, 14.03], [9.078, 2.388, 11.221], [8.821, 9.131, 5.476], [3.919, 3.954, 5.906], [5.776, 3.847, 7.954], [0.394, 7.495, 5.808], [2.238, 0.575, 7.162], [6.264, 9.827, 5.294], [6.062, 0.454, 10.734], [7.304, 8.705, 5.921], [3.526, 2.028, 10.697], [10.442, 5.65, 9.319], [6.78, 8.164, 12.838], [8.782, 0.586, 9.223], [4.632, 7.926, 11.259], [3.656, 5.827, 10.074], [4.694, 4.668, 10.519], [7.601, 5.665, 6.004], [6.919, 4.729, 8.758], [7.867, 9.35, 12.689], [6.705, 1.735, 10.011], [7.612, 5.646, 7.626], [4.558, 8.896, 13.934], [9.173, 5.46, 5.557], [8.945, 8.684, 11.685], [2.057, 3.175, 7.545], [10.387, 9.056, 5.964], [0.479, 9.687, 10.036], [5.102, 0.3, 5.95], [5.204, 7.893, 12.779], [5.566, 8.991, 8.3], [0.858, 7.789, 11.802], [1.607, 8.962, 10.919], [8.303, 2.076, 9.863], [7.103, 7.134, 5.467], [4.961, 6.409, 13.33], [1.957, 2.213, 5.131], [9.795, 7.311, 11.581], [1.336, 4.87, 5.647], [5.844, 9.669, 9.752], [6.169, 5.248, 10.084], [4.185, 3.28, 9.9], [9.678, 6.883, 9.955], [2.7, 1.3, 9.549], [7.0, 0.08, 12.019], [4.907, 2.735, 18.545], [10.472, 0.471, 15.523], [9.288, 0.575, 18.013], [1.333, 6.969, 22.374], [4.864, 6.745, 20.229], [1.32, 4.24, 19.46], [8.332, 5.604, 23.85], [10.083, 4.304, 23.479], [4.835, 1.72, 22.377], [4.835, 5.601, 23.846], [8.284, 2.449, 18.373], [8.334, 1.434, 20.216], [1.795, 3.445, 17.657], [8.523, 10.183, 16.048], [6.581, 9.553, 23.476], [6.586, 4.308, 23.477], [1.443, 5.207, 16.558], [6.546, 10.488, 19.748], [6.581, 8.08, 22.084], [3.553, 4.269, 18.087], [1.332, 1.718, 22.379], [1.364, 6.658, 20.265], [1.332, 8.409, 23.899], [8.331, 0.351, 23.854], [4.955, 7.925, 18.409], [10.096, 0.081, 19.759], [10.081, 9.555, 23.477], [3.084, 2.83, 22.093], [10.083, 2.83, 22.091], [8.33, 8.41, 23.896], [4.836, 3.16, 23.904], [6.181, 7.508, 15.559], [1.335, 9.611, 19.097], [6.696, 9.108, 18.228], [6.662, 3.773, 18.146], [4.829, 0.351, 23.849], [10.083, 8.08, 22.087], [3.083, 8.082, 22.087], [2.159, 4.853, 13.641], [8.332, 6.968, 22.372], [3.2, 5.494, 19.75], [8.622, 4.074, 19.639], [4.832, 6.969, 22.373], [3.084, 4.304, 23.479], [1.2, 1.371, 20.312], [1.334, 5.6, 23.848], [6.594, 6.567, 18.29], [6.71, 5.153, 19.744], [8.309, 6.584, 20.285], [4.946, 4.175, 20.072], [10.199, 5.38, 19.86], [3.197, 6.913, 18.286], [8.334, 3.161, 23.904], [8.534, 9.265, 19.944], [10.08, 5.552, 21.892], [4.784, 2.272, 16.414], [8.333, 1.718, 22.379], [4.823, 1.441, 20.222], [1.332, 3.158, 23.907], [3.075, 0.302, 21.893], [1.88, 7.439, 15.104], [3.083, 5.553, 21.893], [10.078, 0.302, 21.894], [2.898, 0.344, 19.743], [4.832, 8.409, 23.9], [6.58, 0.303, 21.893], [8.245, 7.788, 18.564], [6.535, 1.313, 18.308], [1.33, 0.35, 23.851], [6.584, 5.553, 21.889], [6.586, 2.831, 22.09], [3.081, 9.556, 23.477], [6.524, 2.45, 14.748], [10.081, 2.172, 15.766], [8.247, 1.855, 16.138], [9.468, 6.037, 12.45], [2.4, 5.774, 15.224], [4.07, 5.478, 15.659], [3.267, 0.395, 15.144], [9.898, 3.126, 14.375], [1.185, 7.718, 17.56], [10.238, 2.967, 17.362], [2.286, 9.92, 11.984], [9.889, 6.504, 18.263], [9.227, 8.58, 16.929], [5.591, 5.977, 14.921], [2.969, 1.739, 18.313], [2.052, 2.621, 15.79], [10.349, 3.899, 12.317], [3.348, 3.744, 13.004], [6.453, 10.158, 15.526], [2.515, 2.667, 11.862], [4.568, 9.514, 19.589], [1.81, 9.602, 14.15]]}, "structure_after_r2SCAN": {"cell_angstrom": [10.5, 10.5, 29.0], "elements": "O O O O O O O O O O Si O O Si O Si O Si Si Si O O Si O Si Si O O O O O O O O O Si Si Si Si O O O O Si Si Si Si O O O O O O Si O Si Si Si O Si Si O O O Si O O O O O O O Hf O O Hf O O O Hf Hf O Hf O Hf Hf Hf Hf O Hf O O Hf O O O Hf Hf Hf O O O O O O O O O O O O Hf Hf O Hf Hf O O O Hf O O Hf O O O O O Hf O O O O O O Hf O O Hf O O O O Hf Pm Ge O O Ge O O O Pm O O O O Ge O O Pm Ge O O O Pm", "tags": "0000001010011001100101110011100000010111111100110101001010111010101111111112112222111122112121221122222111122212112212111111212121221221221122221111111111111111111111", "positions_angstrom": [[5.554, 1.892, 6.07], [6.562, 4.452, 5.561], [10.26, 9.547, 7.507], [0.335, 1.472, 8.626], [4.855, 10.169, 7.434], [3.696, 0.195, 5.093], [4.71, 4.343, 12.141], [0.95, 10.071, 5.18], [0.473, 4.293, 10.031], [6.982, 8.707, 7.535], [5.445, 3.518, 6.364], [4.149, 2.585, 14.154], [4.632, 0.909, 11.303], [2.313, 3.588, 5.997], [0.058, 5.784, 7.772], [3.851, 7.368, 9.815], [3.978, 8.866, 16.699], [0.138, 5.9, 6.158], [1.889, 1.726, 8.229], [3.312, 1.69, 15.323], [4.656, 7.613, 8.339], [2.447, 8.127, 9.701], [5.054, 8.913, 15.485], [8.218, 3.634, 9.083], [2.177, 0.62, 5.553], [10.296, 10.442, 8.835], [6.557, 4.814, 14.724], [8.548, 9.272, 13.977], [9.157, 2.304, 11.194], [8.821, 9.131, 5.476], [3.919, 3.954, 5.906], [5.776, 3.847, 7.954], [0.394, 7.495, 5.808], [2.238, 0.575, 7.162], [6.264, 9.827, 5.294], [6.092, 0.362, 10.786], [7.304, 8.705, 5.921], [3.57, 1.962, 10.692], [10.051, 5.182, 9.172], [6.538, 7.857, 12.919], [8.768, 0.575, 9.163], [4.513, 7.917, 11.22], [3.677, 5.771, 10.022], [4.707, 4.639, 10.542], [7.601, 5.665, 6.004], [6.919, 4.729, 8.758], [7.712, 8.948, 12.647], [6.758, 1.692, 10.15], [7.612, 5.646, 7.626], [4.407, 8.882, 13.933], [9.173, 5.46, 5.557], [8.652, 8.22, 11.547], [2.057, 3.175, 7.545], [10.387, 9.056, 5.964], [0.388, 9.638, 10.05], [5.102, 0.3, 5.95], [4.938, 7.84, 12.779], [5.566, 8.991, 8.3], [0.541, 7.274, 11.249], [1.358, 8.608, 10.825], [8.339, 2.022, 9.88], [7.103, 7.134, 5.467], [4.427, 6.441, 13.398], [1.957, 2.213, 5.131], [9.472, 6.836, 11.375], [1.336, 4.87, 5.647], [5.865, 9.642, 9.736], [6.194, 5.191, 10.11], [4.265, 3.218, 9.946], [9.066, 6.244, 9.862], [2.714, 1.292, 9.535], [6.971, -0.229, 12.014], [4.645, 2.221, 18.512], [10.316, 0.162, 15.391], [9.094, 0.154, 17.897], [1.111, 6.413, 22.26], [4.684, 6.209, 20.069], [1.067, 3.745, 19.388], [8.11, 5.047, 23.735], [9.861, 3.748, 23.364], [4.613, 1.164, 22.262], [4.613, 5.044, 23.732], [8.098, 1.951, 18.292], [8.15, 0.921, 20.114], [1.588, 2.977, 17.591], [8.357, 9.815, 15.932], [6.359, 8.996, 23.362], [6.363, 3.751, 23.362], [1.24, 4.862, 16.58], [6.302, 9.981, 19.657], [6.359, 7.524, 21.97], [3.334, 3.832, 18.05], [1.11, 1.162, 22.264], [1.127, 6.168, 20.112], [1.109, 7.853, 23.785], [8.109, -0.206, 23.739], [4.732, 7.509, 18.144], [9.881, -0.431, 19.646], [9.859, 8.998, 23.362], [2.862, 2.273, 21.978], [9.861, 2.274, 21.976], [8.108, 7.853, 23.782], [4.614, 2.604, 23.789], [5.678, 7.359, 15.779], [1.098, 9.097, 18.936], [6.492, 8.662, 18.142], [6.435, 3.305, 17.789], [4.607, -0.206, 23.734], [9.861, 7.523, 21.972], [2.861, 7.525, 21.972], [2.054, 4.636, 13.632], [8.11, 6.412, 22.257], [2.964, 5.089, 19.622], [8.328, 3.592, 19.504], [4.61, 6.412, 22.258], [2.862, 3.748, 23.364], [0.986, 0.818, 20.208], [1.111, 5.043, 23.733], [6.37, 6.105, 18.121], [6.458, 4.724, 19.598], [8.058, 6.09, 20.16], [4.816, 3.627, 19.969], [9.946, 4.865, 19.74], [2.974, 6.527, 18.159], [8.111, 2.605, 23.789], [8.35, 8.75, 19.824], [9.858, 4.995, 21.777], [4.476, 1.843, 16.436], [8.111, 1.161, 22.264], [4.579, 0.883, 20.125], [1.11, 2.602, 23.792], [2.853, -0.254, 21.778], [1.694, 7.144, 15.231], [2.861, 4.997, 21.778], [9.856, -0.254, 21.779], [2.672, -0.208, 19.622], [4.61, 7.852, 23.786], [6.358, -0.254, 21.778], [8.026, 7.319, 18.419], [6.321, 0.887, 18.275], [1.108, -0.207, 23.736], [6.362, 4.996, 21.775], [6.363, 2.275, 21.975], [2.859, 8.999, 23.363], [6.282, 2.807, 15.48], [9.877, 1.866, 15.61], [8.088, 1.517, 15.992], [9.349, 5.665, 12.43], [2.209, 5.458, 15.269], [3.907, 5.118, 15.621], [3.01, 0.24, 14.829], [9.86, 2.891, 14.277], [0.891, 7.204, 17.536], [10.046, 2.559, 17.266], [1.941, 9.301, 12.13], [9.627, 6.0, 18.154], [9.054, 8.188, 16.85], [5.284, 5.924, 14.85], [2.724, 1.287, 18.279], [1.924, 2.423, 15.665], [10.424, 3.727, 12.288], [3.378, 3.654, 13.019], [6.329, 9.896, 15.558], [2.562, 2.578, 11.865], [4.362, 8.975, 19.495], [1.556, 9.281, 14.268]]}, "notes_on_the_results": {"known_limit": "Where our DFT code holds a lanthanide's 4f shell in the core, it uses pslibrary's PAW files with an added f projector. That projector was set by agreement with VASP, so a repeat in VASP isn't wholly independent. "}, "run_times": ["melt and quench of 2 cells with the learned potential PET-MAD, 64 runs (166 atoms): 2,229 to 7,440 s each on 4 vCPUs (AMD EPYC, Intel Xeon).", "r²SCAN relaxation in our DFT code, 127 runs (166 atoms): 146 to 2,264 s each on 16 vCPUs (AMD EPYC, Intel Xeon).", "HSE06 single point in our DFT code, 4 runs (166 atoms): 524 to 1,050 s each on 16 vCPUs (AMD EPYC, Intel Xeon)."]}